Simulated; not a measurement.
{"formula": "Ca2MgAu2Al3", "space_group": "Cm", "property": "orbital make-up of the electronic states", "method": {"name": "r²SCAN, with Löwdin's projections of the states", "program": "our DFT code", "known_error": "In our tests on 61 crystals, our DFT code and VASP agreed within 0.05 eV on a centre and 1 point on a share nine times in ten, but another choice of orbitals often changes a share by 10 to 60% of itself, and typically moves a centre by 0.1 eV, or by 0.3 for an early metal's d and 0.7 for a metal's p."}, "notes": ["Our DFT code projects the states on free atoms' orbitals, made orthogonal by Löwdin's method, and our own script averages over energy, so counts and shares are approximate.", "A shell's centre is the mean energy of the middle 80% of its filled states, over all its element's atoms, and its marks are the means around their 10% and 90% points. Its count includes its share of the bonds, so a formally empty shell has one too.", "Energies are from the Fermi level, and states are counted down to −12 eV, or −17 for Al 3p. A shell may have gaps between its marks, so its centre is a mean and needn't be a level. Weight in a distant band can pull a mark far out, and the centre too.", "Densities of states are of both spins, and are converged to about 5%, except beside narrow peaks and in dips. Those at the Fermi level are averaged over about 0.1 eV, so beside a steep edge they take in its tail.", "The rest of the states lies in shells that aren't named, such as most elements' outer s, or in no orbital, as between the atoms. Most metals' empty p shells aren't projected on, so their neighbours' counts and shares take in part of that weight.", "The empty d shell of Ca is projected on for the shares, and not for the counts.", "The d shell of Ca is wide enough to take in part of the neighbours' states, so its weight at the Fermi level can be too high.", "These states are calculated without spin–orbit coupling, which would split Au 5d."], "structure": {"cell": {"a": 10.501, "b": 4.349, "c": 7.367, "beta": 90.88}, "sites": [["Ca", "2a", 0, 0, 0], ["Ca", "2a", 0.1313, 0, 0.5117], ["Mg", "2a", 0.4177, 0, 0.3132], ["Au", "2a", 0.2791, 0, 1], ["Au", "2a", 0.8457, 0, 0.5215], ["Al", "2a", 0.4154, 0, 0.7066], ["Al", "2a", 0.7099, 0, 0.8179], ["Al", "2a", 0.7196, 0, 0.2015]], "relaxed_in": "r²SCAN", "starting_structure": "a calculated one from the Open Quantum Materials Database"}, "values": {"filled_shells": {"Au 5d": {"electrons_per_atom": 9.6, "centre_eV": -5.58, "lower_mark_eV": -6.3, "upper_mark_eV": -4.7}, "Al 3p": {"electrons_per_atom": 2.8, "centre_eV": -2.68, "lower_mark_eV": -6.6, "upper_mark_eV": -0.5}}, "states_at_the_fermi_level_per_eV_per_atom": 0.38, "mean_states_per_eV_per_atom_in_ranges_from_the_fermi_level": {"−1.5 to 0 eV": 0.44, "−0.3 to 0 eV": 0.39, "0 to 0.3 eV": 0.37, "0 to 1.5 eV": 0.26}, "shares_at_the_fermi_level_percent": {"Al 3p": 42, "Ca 3d": 26, "Au 5d": 4, "the rest": 28}, "states_at_the_fermi_level_per_eV_per_atom_of_its_element": {"Ca 3d": 0.4, "Au 5d": 0.058, "Al 3p": 0.42}}, "ground_state": {"method": "r²SCAN", "program": "our DFT code", "energy_above_hull_meV_per_atom": 10, "magnetic_order": "none"}, "notes_on_the_results": {"notes": ["Within 1.5 eV of the Fermi level the density of states, per eV and atom and averaged over about 0.1 eV, is highest (0.50) at −1.15 eV. It stays above half of that from −2.98 to +0.62 eV, which reaches beyond those 1.5 eV. Within 1.5 eV of the Fermi level it is lowest (0.13) at +1.25 eV."]}, "run_times": {"this_property": ["Our DFT code, r²SCAN single point with density of states, 2 runs (8 atoms, 405 k-points, 2,304-point k-mesh for the density of states): 40 to 49 s each on 16 vCPUs (AMD EPYC).", "Of these, the runs added for the analysis of the shells (methods run: r²SCAN) used 13 vCPU-minutes.", "Of these, the runs added for the analysis of the Fermi level (methods run: r²SCAN) used 11 vCPU-minutes.", "A calculation may also rest on runs that weren't added for it."]}}